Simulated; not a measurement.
{"formula": "Zr6CoPd2", "space_group": "P-62m", "property": "plasma frequency and Fermi velocity", "method": {"name": "r²SCAN", "program": "The DFT code and BoltzTraP2 26.3.1", "known_error": "In our tests on 28 metals, its plasma frequencies missed the measured ones by 13% in the median and were mostly too high, most of all in the magnets Fe and FeSn, at 1.7 and 2.6 times the measured."}, "notes": ["BoltzTraP2 interpolated the bands from 266 irreducible k-points. The sums over the Fermi surface are at 300 K, without spin–orbit coupling. The plasma frequency is Drude's, unscreened. All electrons are taken to have one mean free path λ, which isn't calculated. Correlations that make electrons heavier are left out.", "The remaining notes are on the crystal's structure and ground state.", "r²SCAN puts the magnetic metals Cr, Fe and Co too low in energy beside many of their compounds, so one that has been made can seem unstable, most of all where that element is among its competing phases."], "values": {"plasma_frequency_eV": 2.94, "rms_fermi_velocity_1e5_m_per_s": 2.92, "resistivity_times_mean_free_path_1e-16_ohm_m2": 17.8, "lowest_plasma_frequency_eV": 2.17, "highest_plasma_frequency_eV": 4.08, "resistivity_times_mean_free_path_along_best_axis_1e-16_ohm_m2": 9.63, "resistivity_times_mean_free_path_along_worst_axis_1e-16_ohm_m2": 31.1}, "structure": {"cell": {"a": 7.808, "c": 3.339}, "sites": [["Zr", "3f", 0.4077, 0, 0], ["Zr", "3g", 0.758, 0, 0.5], ["Co", "1a", 0, 0, 0], ["Pd", "2d", "1/3", "2/3", 0.5]], "relaxed_in": "r²SCAN", "starting_structure": "a calculated one from the Alexandria database"}, "ground_state": {"method": "r²SCAN", "program": "dft", "energy_above_hull_meV_per_atom": 72, "magnetic_order": "none"}, "notes_on_the_results": {"notes": ["The plasma frequency is 2.17 eV in the ab plane and 4.08 along c, with a root mean square of 2.94. On their own k-mesh, these sums have 0.76 states per eV and atom at the Fermi level.", "The resistivity times λ is 31.1 × 10⁻¹⁶ Ω m² in the ab plane and 9.63 along c, with a harmonic mean of 17.8."]}, "run_times": {"this_property": ["r²SCAN single point with band energies (9 atoms, 300 k-points, bands at 56 k-points): 19 s on 4 vCPUs (AMD EPYC).", "r²SCAN single point with band energies, 4 runs (9 atoms, 300 k-points): from 12 s (bands at 266 k-points) to 18 s (bands at 320 k-points) on 16 vCPUs (AMD EPYC), summing to 60 s.", "BoltzTraP2, band interpolation and Boltzmann transport, 3 runs (9 atoms, 10 bands): from 3 s (56 irreducible k-points) to 4 s (266 irreducible k-points) on 4 vCPUs (AMD EPYC), summing to 10 s.", "Together these used 18 vCPU-minutes."]}}